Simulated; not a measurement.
{"property": "adsorption energy", "adsorbate": "glycol", "adsorbate_name": "ethylene glycol", "adsorbate_formula": "C2H6O2", "surface": "bare Cu(111)", "series": ["Adsorption of glycol on the metals, nitrides and oxides that meet in selective deposition, changing the surface"], "definition": "The energy of the slab with one adsorbate, less those of the relaxed clean slab and the free adsorbate, so that a negative one means binding. It has no zero-point, thermal or spin–orbit term.", "method": "Plane-wave PAW DFT, with a dipole correction and Gaussian smearing of 0.2 eV, extrapolated to none. r²SCAN+rVV10 relaxed the slabs at a cutoff of 570 eV with a shifted 2×2 mesh, and their energies are single points with a shifted 4×4 mesh. rev-vdW-DF2 and vdW-DF2 each relaxed the lowest structure and its references again, with no search of its own (so a looser form may be lower in it) and with the slab scaled to its own lattice, at 510 eV (570 for vdW-DF2). The free adsorbate is in a box, at Γ with 0.01 eV of smearing, relaxed from a conformer that the learned potential OrbMol chose. The DFT code's cutoffs are the middle of a smooth edge, and its single points have its search for lower electronic states. The slab's runs have no spin.", "slab": "The slab was cut from the bulk crystal, with 4 atomic layers. The lowest 2 are held at the bulk's places. Its cell has 64 Cu, and one adsorbate on one side, which is 1.14 per nm².", "search": "The learned potential PET-MAD with D3 and another learned potential proposed poses from 240 starts and 48 further moves. DFT took a few steps in 10 trials, and went on to relax 4. The search was for the whole molecule, and didn't look for its reactions, whose products may lie much lower. Starts were put in contact, so a barrier may lie between the gas and a structure here.", "known_errors": "Against 16 measured energies of NH₃ and small organic molecules on Cu, Ag, Au and Pt, r²SCAN+rVV10 failed our check. It missed them by 0.22 eV on average (31% of their mean), always binding too strongly, and changes between like cases by 0.22 eV (42%). The other methods' errors in the energies were 11% in rev-vdW-DF2, 34% in vdW-DF2 and 55% in RPBE (4 cases). Against the RPA on its own structures, on Cu, Ru, Mo and TiN, r²SCAN+rVV10 bound molecules more strongly by 0.42 eV on average (44%, in 38 cases), and atoms and radicals by 0.45 eV (12%, in 17). rev-vdW-DF2 did so by 21% and 13%. In 70 random cases, two searches that were at least as thorough as this one differed by over 0.05 eV in five (by up to 1.2 eV, or about 50%), and in a sixth only one of them found a minimum with the molecule whole. So a lower structure is missed in a few per cent or more. In 25 cases, 1.3 to 2 times the area moved the energy by 0.02 eV on average (1%), and 0.19 at most. On ten metallic faces two more held layers moved CO's and O's energies by 0.06 eV on average (2%), and by 0.13 at most.", "adsorption_energy_eV": {"r²SCAN+rVV10": -0.81, "rev-vdW-DF2": -0.61, "vdW-DF2": -0.46}, "agreement": "The 3 functionals agree on the sign. They span 0.35 eV, or 43% of r²SCAN+rVV10's value.", "log10_of_the_desorption_rate_per_s": {"about": "Only an estimate, which takes the binding energy for the barrier. Its prefactor of 1e16 per second is assumed, and could be off by two or three powers of ten. Each 0.1 eV of error in the energy is about another, and r²SCAN+rVV10 mostly binds too strongly, so the true rate is probably higher, and may lie outside the range. A reaction may come first.", "150 °C": {"r²SCAN+rVV10": 6, "range_over_the_functionals": [6, 11]}, "300 °C": {"r²SCAN+rVV10": 9, "range_over_the_functionals": [9, 12]}}, "in_r²SCAN+rVV10": {"geometry": {"about": "A bond here is a distance within 0.4 Å of the sum of two covalent radii, or 0.3 Å with H.", "binding": "1 of its O is bonded to 1 Cu of the surface.", "bonds_to_the_surface": {"adsorbate O (which had bonds to 1 C and 1 H) to surface Cu": {"ang": [2.14], "bond_index_ICOBI": [0.13]}}, "height_of_its_lowest_O_over_the_outermost_Cu_ang": 2.24, "its_most_changed_bonds_free_and_adsorbed_ang": {"C–O": [[1.416, 1.439], [1.429, 1.422]], "O–H": [[0.963, 0.974], [0.959, 0.969]]}, "angles_free_and_adsorbed_deg": {"at its bonded O": [[106.0], [104.6]]}, "largest_move_in_the_slab_but_for_H_ang": {"Cu": 0.11}, "shortest_distance_to_its_periodic_images_ang": 6.25}, "parts_of_the_energy_eV": {"straining_the_slab": 0.05, "straining_the_adsorbate": 0.07, "between_its_periodic_images_without_the_slab": -0.01, "joining_the_two_in_those_shapes": -0.92}, "rVV10's_term_within_the_whole_eV": -0.33, "bader_charges_e": {"net_on_the_adsorbate's_atoms": -0.02, "at_its_closest_bonds_before_and_after": {"adsorbate O (which had bonds to 1 C and 1 H)": [-1.12, -1.14], "surface Cu": [-0.03, 0.16]}}, "dipole_of_the_free_adsorbate_debye": 2.46, "work_function_clean_and_covered_eV": [4.93, 4.32], "d_band_centre_of_the_clean_site_from_the_fermi_level_eV": {"Cu": -2.61}, "structure": {"about": "In Å, from the slab's nearest atom, with z along the outward normal.", "cell_ang": [[10.07, 0.0, 0.0], [-5.035, 8.721, 0.0], [0.0, 0.0, 27.0]], "adsorbate": ["O 0.08 0.21 2.13", "C 0.03 -0.88 3.07", "C 1.33 -1.66 3.02", "O 2.40 -0.72 3.10", "H 0.96 0.61 2.28", "H -0.81 -1.51 2.78", "H -0.14 -0.47 4.06", "H 1.39 -2.24 2.08", "H 1.38 -2.37 3.85", "H 3.04 -0.92 2.40"], "nearest_atoms_of_the_slab": ["Cu 0.00 0.00 0.00", "Cu 1.27 -2.19 -0.14", "Cu 2.54 0.01 -0.13", "Cu 3.79 -2.17 -0.12", "Cu 1.27 2.21 -0.14", "Cu -1.27 -2.19 -0.13", "Cu 2.52 -4.35 -0.11", "Cu -1.26 2.21 -0.12", "Cu 5.04 0.01 -0.10", "Cu 0.00 -4.36 -0.12", "Cu -2.54 0.00 -0.12"]}}, "as_the_other_functionals_relaxed_it": {"rev-vdW-DF2": {"lattice_longer_by_percent": 1.3, "bond_from_its_O_to_Cu_ang": 2.19}, "vdW-DF2": {"lattice_longer_by_percent": 5.4, "bond_from_its_O_to_Cu_ang": 2.37}}, "orbital_levels_from_the_vacuum_eV": {"about": "An empty level within 1.2 eV of the vacuum is left out.", "r²SCAN+rVV10": {"free_adsorbate": {"highest_filled": -6.49}}}, "runs_below": "They are those on the slab with its adsorbate, and any that ran out of memory. The references' had like inputs, and are left out with their warnings. The first steps were stopped after six on purpose, which the DFT code can call a failure.", "run_times": ["relaxations with a learned potential, and not DFT (74 atoms): 18 s on one shared H100.", "search for poses with the learned potential PET-MAD-S 1.6.0 and D3 (74 atoms): 877 s on 16 vCPUs (AMD EPYC).", "r²SCAN+rVV10 first steps from several poses in the DFT code, 3 runs (74 atoms): 456 to 1,731 s each on 8 vCPUs (AMD EPYC, Intel Xeon).", "r²SCAN+rVV10 relaxation, 4 runs (74 atoms): 56 to 622 s each on 8 vCPUs (AMD EPYC).", "r²SCAN+rVV10 single point (74 atoms): 650 s on 16 vCPUs (AMD EPYC).", "rev-vdW-DF2 relaxation (74 atoms): 365 s on 8 vCPUs (AMD EPYC).", "rev-vdW-DF2 single point (74 atoms): 90 s on 16 vCPUs (AMD EPYC).", "vdW-DF2 relaxation (74 atoms): 714 s on 8 vCPUs (AMD EPYC).", "vdW-DF2 single point (74 atoms): 165 s on 16 vCPUs (AMD EPYC)."]}